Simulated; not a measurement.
{"title": "A matched pair for the selective deposition of TaN: Ta(NMe₂)₅, with SiMe₃(NMe₂) as the inhibitor, on Cu(111) and on SiO₂", "precursor": "Ta(NMe₂)₅ [pentakis(dimethylamido)tantalum]", "inhibitor": "SiMe₃(NMe₂) [(dimethylamino)trimethylsilane]", "co-reactant": "NH₃ [ammonia]", "series": ["Selective deposition: each precursor, after SiMe₃(NMe₂) [(dimethylamino)trimethylsilane], on two surfaces. The first is bare Cu(111), and the second is amorphous SiO₂ with 4.1 OH per nm²", "Selective deposition: Ta(NMe₂)₅ [pentakis(dimethylamido)tantalum], after each inhibitor, on two surfaces. The first is bare Cu(111), and the second is amorphous SiO₂ with 4.1 OH per nm²"], "method": "Plane-wave PAW DFT, on periodic slabs. Learned potentials quenched any glass and proposed the poses and paths, and r²SCAN+rVV10 refined the lowest, so it gives the structures, bond lengths and charges. The other functionals' energies are single points on those structures, with hybrids only where the slab has a gap. A lower pose or path may exist, and only a few sorts of first reaction were searched. On a layer those were up to three sorts at what is left of the surface, and one attack on the inhibitor.", "known_errors": "Such calculations failed our test of whether they predict a measured selectivity. A kinetic rule, which we fixed beforehand, turned their energies into a call of growth on one surface, on the other, or with no selectivity. It was right for 22 of 50 published cases (44%), where always saying “no selectivity” is right for 25. Of the 25 selective cases it got 6 and had 3 backwards, and it called 9 of the other 25 selective. Where all the functionals agreed it was right for 19 of 38. On 24 further cases it got 11, as does that same guess. This tests the slabs, the energies and that rule together, and says nothing of any one energy's accuracy. The simpler comparisons of rates that are given here weren't tested themselves, and neither they nor the methods' agreement should be read as a forecast of whether or where a film grows. Each surface is one small, ideal patch, which is taken to stay as it is. A rate is that of the most reactive site that was found, however scarce, so a face with few such sites can seem as reactive as one with many. Steps, grain boundaries, dirt, later reactions, the precursor's decomposition in the gas and the growth of nuclei are left out, so a ratio of first steps' rates isn't a film's selectivity. This method's transition states missed our check against measurements: r²SCAN+rVV10 put 18 of 19, mostly of small molecules on silicon and metals, lower against the gas than experiments do, and was off by 0.38 eV on average (76% of their mean size, or 3.7 decades in a rate at 250 °C), and rev-vdW-DF2 by 0.30 eV (59%). A second check judged r²SCAN+rVV10's mean errors by pass marks that we fixed beforehand. Its measurements are mostly of small molecules, and its desorptions mostly of weakly bound ones, near 200 K. The 55 free-energy barriers to desorption from metals were 22% off, mostly too high, which passes, but is no better than guessing one value for all (rev-vdW-DF2 was 30% off, mostly too low, and misses). Without Au and Ag r²SCAN+rVV10's error is 32%, which would miss. The 31 on bare oxides and graphite were 18% off, which passes (rev-vdW-DF2 was 29% off, and misses). The 20 prefactors of desorption were 1.5 decades off, mostly too high, which only just passes, but is no better than guessing one value for all. The 16 free-energy barriers to a first reaction on metals were 26% off, mostly too low, which misses (rev-vdW-DF2 was 26% off, mostly too low, and misses). The 14 free-energy barriers to a layer's decomposition on metals were 51% off, mostly too high, which misses, and is no better than guessing one value for all (rev-vdW-DF2 was 50% off, and misses). The worst was four times too high, in a perfect layer that left its fragments no free site, and 3 more layers gave no value. The 10 chances that a precursor reacts at a collision were 4.2 decades off, too high in 8, which misses, and is no better than guessing one value for all (rev-vdW-DF2 was 4.0 decades off, too high in 8, and misses). About half of those references are our estimates from the dose that saturates a face, whereas the calculation is for its best site. The 12 chances that H₂ or CH₄ reacts at a collision with a metal were 1.6 decades off, too high in 12, which passes (rev-vdW-DF2 was 1.0 decades off, too high in 10, and passes). The 43 full layers' densities were 27% off, which misses. On metals the outcome was right for 42 of 43 molecules that react on heating, and 18 of 27 that leave whole, which misses. Another 5 of its slowest cases hadn't ended. No rate was checked for a precursor of Mo, Ru or Hf, on a native oxide, or for any precursor on a layer. The SiO₂ slab isn't in its lowest form. The values here count from the slab as it was prepared, unless they say otherwise.", "definitions": "Energies are electronic ones, in eV, with no zero-point term. A binding energy, a top and a reaction energy count from the surface and the molecule apart, and are negative where they lie lower. A reaction's top is its highest saddle, or what stands in for one, and its products may lie higher still. Its barrier is that top above the whole molecule's bound state, as it's given. No barrier was searched between that state and the gas or a path's start, so the desorption barrier is taken as the binding's size. A reaction's values are those of the site where its path was followed, and its product may lie lower at another. A table of the fastest reaction's rates takes each method's own fastest at each temperature. But on a layer each reaction's way in from the gas was followed too, and gives the top where it's the harder step. A layer's loss counts from the intact layer, with any co-reactant apart. It's that of one of the better-held molecules, so a weaker one may go sooner, and the last ones later. A method that has no value for it is given r²SCAN+rVV10's in the fates. Those and the uptakes are a freshly dosed layer's, before any co-reactant. A star marks what is bound to the surface, and ·H a molecule or ligand that has taken up a hydrogen.", "rates": {"about": "Rates are by transition-state theory, from each named method's energies on r²SCAN+rVV10's structures, with a value for each temperature. The spread is the range of the methods' logarithms. rev-vdW-DF2 and optB88-vdW are close kin, so their agreement shows little. Gases are ideal, with their translation, rigid rotation, symmetry number and spin. Calculated vibrations are r²SCAN+rVV10's harmonic ones, of the whole molecule and of the surface's light atoms that it engages. A small imaginary one counts as real, and any under 50 cm⁻¹ is raised to that. Estimated vibrations come from a rule of ours, which turns a gas's rigid motions into soft vibrations and is fitted to calculated ones, so their prefactors are only typical ones. On 919 calculated states, most of them outside that fit, it misses the free energy's thermal part by 12% on average (about 13-fold in a rate at 280 °C), and by far more with bulky ligands, so it's shifted to match a like calculated state where there is one. For a bulky precursor that is bonded or reacting on an insulator's layer, that shift instead comes from fits of ours to how tightly its structure is held, made on about 4,000 calculated states. With each face left out in turn, they miss those states' thermal part by 5% on average (about threefold in a rate at 250 °C). They're less sure in the most crowded states, and at a top that is no saddle. Every site is taken to cover 0.2 nm², to match the calculated one, to ignore its neighbours and to trap each molecule that strikes it while it's empty. Desorption follows from that by detailed balance. “At once” marks a constant over kT/h, about 10¹³ s⁻¹, where this theory fails and no spread is given. A reaction's rate is how fast an unreacted site is converted for good, if that were its only reaction. A product can fall back until its by-product leaves, or until a further step uses it up, which is assumed to take a second. Only the time that a site spends unreacted is counted, so a rate can exceed that step's. A layer's group that leaves as a molecule counts as lost only once it's in the gas. An H atom that splits off an arriving molecule on a metal is assumed not to return. The rate includes the wait for a molecule, so it can't exceed the collisions, and methods that all reach that limit may still differ on the barrier. Tunnelling, other conformers and a weakly bound molecule's free gliding are left out, so the spread isn't the whole error. These are single steps on an ideal face, and not rates of growth.", "celsius": [150, 250, 350], "pressures_Pa": {"precursor": 10, "inhibitor": 100, "co-reactant": 100}}, "surfaces": {"Cu(111)": {"is": "bare Cu(111)", "work_function_eV": {"r²SCAN+rVV10": 4.93}}, "SiO₂": {"is": "amorphous SiO₂ with 4.1 OH per nm²", "note": "This is one patch of 1.5 nm² of one glass, whose sites differ from each other and from other patches'. It has strained small rings, and hollows about 5 Å deep.", "slab's_band_edges_from_the_vacuum_eV": {"r²SCAN+rVV10": {"highest_filled": -8.15, "lowest_empty": -1.93}, "HSE06-D3(BJ)": {"highest_filled": -9.09, "lowest_empty": -1.75}}}}, "precursor_on_the_clean_surfaces": {"Cu(111)": {"cell": "0.88 nm², 64 atoms before the gas, 4×4 k-points and 510 eV", "doubts": ["Some of these results are doubtful; see the notes after them."], "whole_molecule": {"held_by": "no bond or hydrogen bond, going by distances", "shortest_distances_Å": {"its H to the face's Cu": 2.33}, "bader_charge_of_the_bound_molecule_e": 0.0, "binding_energy_eV": {"r²SCAN+rVV10": -1.32, "rev-vdW-DF2": -1.03, "optB88-vdW": -1.34, "spread": "0.31 eV (23%)"}, "vibrations": "calculated", "desorption": {"log10_prefactor_per_second_at_250_C": 18.3, "log10_rate_constant_per_second": {"r²SCAN+rVV10": [2.8, 5.8, 7.8], "rev-vdW-DF2": [6.3, 8.6, 10.1], "optB88-vdW": [2.6, 5.6, 7.6], "spread": [3.7, 3.0, 2.5]}}}, "fastest_reaction_by_r²SCAN+rVV10_at_250_C": {"equation": "Ta(NMe₂)₅ → C₁₀H₂₉N₅Ta* + H*, by C–H scission", "doubts": ["Some of these results are doubtful; see the notes after them."], "sort": "scission of one of its C–H bonds", "lengths_at_its_top_Å": {"C–H, parting": 1.8}, "bader_charge_of_the_gas's_atoms_at_its_end_e": -0.24, "barrier_eV": {"r²SCAN+rVV10": 0.67, "rev-vdW-DF2": 0.69, "optB88-vdW": 0.75, "spread": "0.08 eV (12%)"}, "top_eV": {"r²SCAN+rVV10": -0.65, "rev-vdW-DF2": -0.34, "optB88-vdW": -0.59, "spread": "0.31 eV (48%)"}, "reaction_energy_eV": {"r²SCAN+rVV10": -0.87, "rev-vdW-DF2": -0.47, "optB88-vdW": -0.72, "spread": "0.40 eV (46%)"}, "vibrations": "calculated", "log10_prefactor_per_second_at_250_C": 12.7, "notes_on_the_results": {"doubts": ["By r²SCAN+rVV10 at 250 °C its H could return within a second, so its rate holds only if that H is carried off.", "On its path the molecule comes near its periodic image, so the values include that contact."]}}, "log10_rate_of_the_fastest_reaction_per_site_per_second": {"r²SCAN+rVV10": [4.1, 4.0, 3.8], "rev-vdW-DF2": [3.2, 2.3, 1.7], "optB88-vdW": [4.0, 4.0, 3.5], "spread": [0.9, 1.7, 2.1]}, "other_reactions": [{"equation": "Ta(NMe₂)₅ → Ta(NMe₂)₄* + NMe₂*", "doubts": ["Some of these results are doubtful; see the notes after them."], "r²SCAN+rVV10": {"reaction_energy_eV": -0.8}, "notes_on_the_results": {"doubts": ["At 250 °C its product mostly falls back.", "On its path the molecule comes near its periodic image, so the values include that contact."]}}], "notes_on_the_results": {"doubts": ["The bound molecule comes within 2.6 Å of its periodic image, so its energy includes that contact."]}}, "SiO₂": {"cell": "1.45 nm², 101 atoms before the gas, 1×1 k-points and 540 eV", "whole_molecule": {"held_by": "2 hydrogen bonds between its N and the face's H", "shortest_distances_Å": {"its N to the face's H": 1.66}, "its_most_stretched_bond": "Ta–N, by 6%", "bader_charge_of_the_bound_molecule_e": 0.17, "binding_energy_eV": {"r²SCAN+rVV10": -1.24, "rev-vdW-DF2": -1.12, "optB88-vdW": -1.49, "HSE06-D3(BJ)": -1.28, "ωB97M-V": -1.2, "spread": "0.37 eV (30%)"}, "vibrations": "calculated", "desorption": {"log10_prefactor_per_second_at_250_C": 19.8, "log10_rate_constant_per_second": {"r²SCAN+rVV10": [5.8, 8.5, 10.3], "rev-vdW-DF2": [7.3, 9.7, 11.3], "optB88-vdW": [2.9, 6.1, 8.3], "HSE06-D3(BJ)": [5.3, 8.1, 10.0], "ωB97M-V": [6.3, 8.9, 10.6], "spread": [4.4, 3.6, 3.0]}}}, "fastest_reaction_by_r²SCAN+rVV10_at_250_C": {"equation": "O–H* + Ta(NMe₂)₅ → O–Ta(NMe₂)₄* + HNMe₂", "doubts": ["Some of these results are doubtful; see the notes after them."], "sort": "exchange of its NMe₂ with the face's O–H", "lengths_at_its_top_Å": {"O–H, parting": 1.13, "H–N, forming": 1.36, "Ta–O, forming": 3.22}, "barrier_eV": {"r²SCAN+rVV10": 0.02, "rev-vdW-DF2": 0.03, "optB88-vdW": 0.03, "HSE06-D3(BJ)": 0.04, "ωB97M-V": 0.05, "spread": "0.03 eV"}, "top_eV": {"r²SCAN+rVV10": -1.22, "rev-vdW-DF2": -1.09, "optB88-vdW": -1.46, "HSE06-D3(BJ)": -1.24, "ωB97M-V": -1.15, "spread": "0.37 eV (30%)"}, "reaction_energy_with_the_by_product_in_the_gas_eV": {"r²SCAN+rVV10": -1.57, "rev-vdW-DF2": -1.45, "optB88-vdW": -1.75, "HSE06-D3(BJ)": -1.73, "ωB97M-V": -1.64, "spread": "0.30 eV (19%)"}, "vibrations": "calculated", "log10_prefactor_per_second_at_250_C": 12.9, "notes_on_the_results": {"doubts": ["Another proposed path, which might be lower, came to nothing in DFT."]}}, "log10_rate_of_the_fastest_reaction_per_site_per_second": {"r²SCAN+rVV10": [4.1, 4.1, 4.0], "rev-vdW-DF2": [4.1, 4.1, 4.0], "optB88-vdW": [4.1, 4.1, 4.0], "HSE06-D3(BJ)": [4.1, 4.1, 4.0], "ωB97M-V": [4.1, 4.1, 4.0], "spread": [0.0, 0.0, 0.0]}}}, "inhibitor_on_the_clean_surfaces": {"Cu(111)": {"cell": "0.88 nm², 64 atoms before the gas, 4×4 k-points and 510 eV", "whole_molecule": {"held_by": "no bond or hydrogen bond, going by distances", "shortest_distances_Å": {"its N to the face's Cu": 2.36}, "its_most_stretched_bond": "Si–N, by 4%", "bader_charge_of_the_bound_molecule_e": 0.0, "binding_energy_eV": {"r²SCAN+rVV10": -0.93, "rev-vdW-DF2": -0.66, "optB88-vdW": -0.81, "spread": "0.27 eV (29%)"}, "vibrations": "calculated", "desorption": {"log10_prefactor_per_second_at_250_C": 18.0, "log10_rate_constant_per_second": {"r²SCAN+rVV10": [7.8, 9.7, 11.0], "rev-vdW-DF2": [11.0, 12.4, "at once"], "optB88-vdW": [9.2, 10.9, 12.0], "spread": [3.2, 2.7, null]}}}, "fastest_reaction_by_r²SCAN+rVV10_at_250_C": {"equation": "SiMe₃(NMe₂) → C₅H₁₄NSi* + H*, by C–H scission", "doubts": ["Some of these results are doubtful; see the notes after them."], "sort": "scission of one of its C–H bonds", "lengths_at_its_top_Å": {"C–H, parting": 2.1}, "bader_charge_of_the_gas's_atoms_at_its_end_e": -0.26, "barrier_eV": {"r²SCAN+rVV10": 0.96, "rev-vdW-DF2": 0.87, "optB88-vdW": 0.94, "spread": "0.09 eV (9%)"}, "top_eV": {"r²SCAN+rVV10": 0.03, "rev-vdW-DF2": 0.21, "optB88-vdW": 0.13, "spread": "0.18 eV"}, "reaction_energy_eV": {"rev-vdW-DF2": -0.09, "optB88-vdW": -0.17}, "vibrations": "calculated", "log10_prefactor_per_second_at_250_C": 13.2, "notes_on_the_results": {"doubts": ["By r²SCAN+rVV10 at 250 °C its H could return within a second, so its rate holds only if that H is carried off."]}}, "log10_rate_of_the_fastest_reaction_per_site_per_second": {"r²SCAN+rVV10": [0.8, 0.7, 0.7], "rev-vdW-DF2": [-1.3, -1.0, -0.8], "optB88-vdW": [-0.3, -0.2, -0.1], "spread": [2.1, 1.7, 1.5]}, "other_reactions": [{"equation": "SiMe₃(NMe₂) → SiMe₃* + NMe₂*", "r²SCAN+rVV10": {"reaction_energy_eV": -0.45}}]}, "SiO₂": {"cell": "1.45 nm², 101 atoms before the gas, 1×1 k-points and 540 eV", "whole_molecule": {"held_by": "1 hydrogen bond between its N and the face's H", "shortest_distances_Å": {"its N to the face's H": 1.61}, "its_most_stretched_bond": "Si–N, by 3%", "bader_charge_of_the_bound_molecule_e": 0.12, "binding_energy_eV": {"r²SCAN+rVV10": -1.08, "rev-vdW-DF2": -1.06, "optB88-vdW": -1.3, "HSE06-D3(BJ)": -1.18, "ωB97M-V": -1.06, "spread": "0.24 eV (22%)"}, "vibrations": "calculated", "desorption": {"log10_prefactor_per_second_at_250_C": 18.4, "log10_rate_constant_per_second": {"r²SCAN+rVV10": [6.5, 8.8, 10.3], "rev-vdW-DF2": [6.8, 9.0, 10.5], "optB88-vdW": [4.0, 6.7, 8.6], "HSE06-D3(BJ)": [5.4, 7.9, 9.6], "ωB97M-V": [6.9, 9.1, 10.6], "spread": [2.9, 2.4, 2.0]}}}, "fastest_reaction_by_r²SCAN+rVV10_at_250_C": {"equation": "O–H* + SiMe₃(NMe₂) → O–SiMe₃* + HNMe₂", "doubts": ["Some of these results are doubtful; see the notes after them."], "sort": "exchange of its NMe₂ with the face's O–H", "lengths_at_its_top_Å": {"O–H, parting": 2.16, "H–N, forming": 1.02, "Si–O, forming": 1.93}, "barrier_eV": {"r²SCAN+rVV10": 0.45, "rev-vdW-DF2": 0.48, "optB88-vdW": 0.43, "HSE06-D3(BJ)": 0.54, "ωB97M-V": 0.38, "spread": "0.16 eV (36%)"}, "top_eV": {"r²SCAN+rVV10": -0.64, "rev-vdW-DF2": -0.59, "optB88-vdW": -0.87, "HSE06-D3(BJ)": -0.64, "ωB97M-V": -0.68, "spread": "0.28 eV (44%)"}, "reaction_energy_with_the_by_product_in_the_gas_eV": {"r²SCAN+rVV10": -0.99, "rev-vdW-DF2": -0.92, "optB88-vdW": -1.02, "HSE06-D3(BJ)": -1.01, "ωB97M-V": -1.0, "spread": "0.10 eV (10%)"}, "desorption_barrier_of_the_by_product_eV": {"r²SCAN+rVV10": 0.51, "rev-vdW-DF2": 0.47, "optB88-vdW": 0.66, "HSE06-D3(BJ)": 0.54, "ωB97M-V": 0.54, "spread": "0.19 eV (37%)"}, "vibrations": "calculated", "log10_prefactor_per_second_at_250_C": 12.1, "notes_on_the_results": {"doubts": ["An approximate top stands in for its transition state, so its rate is rough.", "Its top is a saddle that a separate search of ours found, and wasn't converged again here."]}}, "log10_rate_of_the_fastest_reaction_per_site_per_second": {"r²SCAN+rVV10": [4.4, 3.3, 2.6], "rev-vdW-DF2": [3.8, 2.8, 2.2], "optB88-vdW": [5.2, 5.1, 4.4], "HSE06-D3(BJ)": [4.1, 3.3, 2.6], "ωB97M-V": [4.8, 3.7, 2.9], "spread": [1.4, 2.3, 2.2]}}}, "inhibitor_layers": {"Cu(111)": {"form": "a layer of SiC₅H₁₄N from SiMe₃(NMe₂), held by C–Cu bonds (SiMe₃(NMe₂) → SiC₅H₁₄N* + ½ H₂)", "height_Å": 6.2, "bonds_to_the_face": {"C–Cu": {"for_each_molecule": 1.5, "mean_Å": 2.17}, "N–Cu": {"for_each_molecule": 0.2, "mean_Å": 2.19}}, "share_of_the_face_hidden_from_above": 0.98, "widest_opening_from_above_Å": 0.5, "widest_opening_with_one_missing_Å": 5.2, "energy_of_adding_the_first_eV": {"r²SCAN+rVV10": -0.1, "rev-vdW-DF2": 0.21, "optB88-vdW": 0.15, "spread": "0.31 eV (310%)"}, "notes_on_the_results": {"doubts": ["By r²SCAN+rVV10 this form wouldn't be taken up in 100 s at 100 Pa and then stay for a second, between 100 and 300 °C, so the layer may not form.", "At 200 °C, with the inhibitor at 100 Pa and what it gives off at 0.1 Pa, this layer's free energy is about 2.2 eV a cell above that of the clean face, by r²SCAN+rVV10 and a lone molecule's thermal terms. So it would fill only with more of the inhibitor, or less of that gas."]}}, "SiO₂": {"form": "a layer of SiC₃H₉ from SiMe₃(NMe₂), held by Si–O bonds, in place of some of the face's H (SiMe₃(NMe₂) + H* → SiC₃H₉* + C₂H₇N)", "molecules_in_the_cell": 4, "molecules_per_nm2": 2.8, "height_Å": 3.1, "bonds_to_the_face": {"Si–O": {"for_each_molecule": 1.0, "mean_Å": 1.67}}, "share_of_the_face_hidden_from_above": 0.79, "widest_opening_from_above_Å": 3.2, "widest_opening_with_one_missing_Å": 5.1, "face's_protons_left_in_the_cell": {"O–H": 2}, "energy_of_adding_the_first_eV": {"r²SCAN+rVV10": -1.06, "rev-vdW-DF2": -0.97, "optB88-vdW": -1.11, "HSE06-D3(BJ)": -1.12, "ωB97M-V": -1.06, "spread": "0.15 eV (14%)"}, "loss_by_heat": {"equation": "C₃H₉OSi* + H* → C₃H₁₀OSi", "doubts": ["Some of these results are doubtful; see the notes after them."], "top_eV": {"r²SCAN+rVV10": 1.49, "rev-vdW-DF2": 1.39, "optB88-vdW": 1.46, "HSE06-D3(BJ)": 1.59, "ωB97M-V": 1.52, "spread": "0.20 eV (13%)"}, "reaction_energy_with_the_by_product_in_the_gas_eV": {"r²SCAN+rVV10": 2.16, "rev-vdW-DF2": 1.95, "optB88-vdW": 2.21, "HSE06-D3(BJ)": 2.31, "ωB97M-V": 2.17, "spread": "0.36 eV (17%)"}, "vibrations": "calculated and estimated", "log10_rate_per_molecule_per_second": {"r²SCAN+rVV10": [-5.6, -1.4, 1.1], "rev-vdW-DF2": [-3.7, -0.4, 1.9], "optB88-vdW": [-6.0, -1.5, 1.2], "HSE06-D3(BJ)": [-7.2, -2.5, 0.2], "ωB97M-V": [-5.7, -1.7, 0.8], "spread": [3.5, 2.1, 1.7]}, "notes_on_the_results": {"doubts": ["Its top has no imaginary vibration among the atoms that were moved, so it's very flat, or needs more of the face to move.", "A path with a saddle 0.28 eV lower was passed over, for its poorer product or its other stages.", "The step C₃H₉OSi* + H* → C₃H₁₀OSi uses up a cell's 2 remaining acidic H, so by itself it can take at most 2 of its 4 molecules, and only thins the layer.", "The layer is crowded, in that its weakest molecule gains 0.4 eV less than a lone one in r²SCAN+rVV10. Any one molecule's loss can relieve that, so a fast loss may only thin the layer."]}}, "loss_by_NH₃": {"equation": "C₃H₉Si* + NH₃ → C₃H₁₁NSi + H*", "doubts": ["Some of these results are doubtful; see the notes after them."], "top_eV": {"rev-vdW-DF2": 0.88, "optB88-vdW": 0.89, "HSE06-D3(BJ)": 0.94, "ωB97M-V": 0.94}, "reaction_energy_with_the_by_product_in_the_gas_eV": {"rev-vdW-DF2": 1.04, "optB88-vdW": 1.29, "HSE06-D3(BJ)": 1.15, "ωB97M-V": 1.1}, "vibrations": "calculated", "log10_rate_per_molecule_per_second": {"optB88-vdW": [-10.6, -8.4, -6.9], "HSE06-D3(BJ)": [-11.3, -8.9, -7.3], "ωB97M-V": [-11.2, -8.9, -7.3]}, "notes_on_the_results": {"doubts": ["The layer is crowded, in that its weakest molecule gains 0.4 eV less than a lone one in r²SCAN+rVV10. Any one molecule's loss can relieve that, so a fast loss may only thin the layer."]}}}}, "precursor_on_a_full_layer": {"Cu(111)": "It wasn't calculated, since this layer isn't shown to stay at any of these temperatures, by any of the methods.", "SiO₂": {"note": "These take the layer as given, though r²SCAN+rVV10 doesn't show it to stay at 350 °C.", "cell": "1.45 nm², with 149 atoms in the slab and its layer, 1×1 k-points and a cutoff of 540 eV", "whole_molecule": {"held_by": "no bond or hydrogen bond, going by distances", "shortest_distances_Å": {"its Ta to an inhibitor's H": 3.33}, "height_of_its_Ta_above_the_undisturbed_layer's_highest_heavy_atom_Å": 3.0, "bader_charge_of_the_bound_molecule_e": 0.02, "binding_energy_eV": {"r²SCAN+rVV10": -0.66, "rev-vdW-DF2": -0.59, "optB88-vdW": -0.94, "HSE06-D3(BJ)": -0.72, "ωB97M-V": -0.76, "spread": "0.35 eV (53%)"}, "vibrations": "estimated", "desorption": {"log10_rate_constant_per_second": {"r²SCAN+rVV10": ["at once", "at once", "at once"], "rev-vdW-DF2": ["at once", "at once", "at once"], "optB88-vdW": [9.8, 11.7, 12.9], "HSE06-D3(BJ)": [12.4, "at once", "at once"], "ωB97M-V": [11.9, "at once", "at once"]}}}, "fastest_reaction_by_r²SCAN+rVV10_at_250_C": {"equation": "O–H* + Ta(NMe₂)₅ → O–Ta(NMe₂)₄* + HNMe₂", "doubts": ["Its way in between the inhibitors wasn't followed all the way from the gas, and may have a higher point."], "sort": "exchange of its NMe₂ with the face's O–H", "lengths_at_its_top_Å": {"O–H, parting": 2.44, "H–N, forming": 1.02, "Ta–O, forming": 2.69}, "barrier_eV": {"r²SCAN+rVV10": 3.09, "rev-vdW-DF2": 3.38, "optB88-vdW": 3.16, "HSE06-D3(BJ)": 3.3, "ωB97M-V": 2.79, "spread": "0.59 eV (19%)"}, "top_eV": {"r²SCAN+rVV10": 2.43, "rev-vdW-DF2": 2.79, "optB88-vdW": 2.22, "HSE06-D3(BJ)": 2.59, "ωB97M-V": 2.03, "spread": "0.76 eV (31%)"}, "reaction_energy_with_the_by_product_in_the_gas_eV": {"r²SCAN+rVV10": 1.51, "rev-vdW-DF2": 1.86, "optB88-vdW": 1.43, "HSE06-D3(BJ)": 1.52, "ωB97M-V": 1.19, "spread": "0.67 eV (44%)"}, "desorption_barrier_of_the_by_product_eV": "The products lie under 0.1 eV higher apart than where the path ended, which may be a strained state.", "vibrations": "estimated", "log10_prefactor_per_second_at_250_C": 9.5}, "log10_rate_of_the_fastest_reaction_per_site_per_second": {"r²SCAN+rVV10": [-37.4, -31.5, -27.4], "rev-vdW-DF2": [-41.9, -35.2, -30.5], "optB88-vdW": [-35.1, -29.6, -25.9], "HSE06-D3(BJ)": [-39.3, -33.0, -28.7], "ωB97M-V": [-32.7, -27.7, -24.2], "spread": [9.2, 7.5, 6.3]}}}, "precursor_on_a_layer_with_one_molecule_missing": {"Cu(111)": "It wasn't calculated, since this layer isn't shown to stay at any of these temperatures, by any of the methods.", "SiO₂": {"note": "These take the layer as given, though r²SCAN+rVV10 doesn't show it to stay at 350 °C.", "cell": "1.45 nm², with 137 atoms in the slab and its layer, 1×1 k-points and a cutoff of 540 eV", "whole_molecule": {"held_by": "no bond or hydrogen bond, going by distances", "shortest_distances_Å": {"its H to an inhibitor's Si": 2.9}, "height_of_its_Ta_above_the_undisturbed_layer's_highest_heavy_atom_Å": 2.1, "bader_charge_of_the_bound_molecule_e": 0.01, "binding_energy_eV": {"r²SCAN+rVV10": -0.7, "rev-vdW-DF2": -0.61, "optB88-vdW": -1.0, "HSE06-D3(BJ)": -0.79, "ωB97M-V": -0.82, "spread": "0.39 eV (56%)"}, "vibrations": "estimated", "desorption": {"log10_rate_constant_per_second": {"r²SCAN+rVV10": [12.6, "at once", "at once"], "rev-vdW-DF2": ["at once", "at once", "at once"], "optB88-vdW": [9.1, 11.1, 12.5], "HSE06-D3(BJ)": [11.5, "at once", "at once"], "ωB97M-V": [11.2, 12.8, "at once"]}}}, "fastest_reaction_by_r²SCAN+rVV10_at_250_C": {"equation": "O–H* + Ta(NMe₂)₅ → O–Ta(NMe₂)₄* + HNMe₂", "sort": "exchange of its NMe₂ with the face's O–H", "lengths_at_its_top_Å": {"O–H, parting": 1.5, "H–N, forming": 1.08, "Ta–O, forming": 3.12}, "barrier_eV": {"r²SCAN+rVV10": 0.57, "rev-vdW-DF2": 0.68, "optB88-vdW": 0.56, "HSE06-D3(BJ)": 0.7, "ωB97M-V": 0.55, "spread": "0.15 eV (26%)"}, "top_eV": {"r²SCAN+rVV10": -0.12, "rev-vdW-DF2": 0.07, "optB88-vdW": -0.44, "HSE06-D3(BJ)": -0.1, "ωB97M-V": -0.27, "spread": "0.51 eV (425%)"}, "reaction_energy_with_the_by_product_in_the_gas_eV": {"r²SCAN+rVV10": -0.47, "rev-vdW-DF2": -0.27, "optB88-vdW": -0.66, "HSE06-D3(BJ)": -0.49, "ωB97M-V": -0.66, "spread": "0.39 eV (83%)"}, "desorption_barrier_of_the_by_product_eV": {"rev-vdW-DF2": 0.23, "optB88-vdW": 0.4, "HSE06-D3(BJ)": 0.23, "ωB97M-V": 0.5}, "vibrations": "calculated and estimated", "log10_prefactor_per_second_at_250_C": 11.3}, "log10_rate_of_the_fastest_reaction_per_site_per_second": {"r²SCAN+rVV10": [-5.1, -5.0, -4.9], "rev-vdW-DF2": [-7.4, -6.9, -6.5], "optB88-vdW": [-1.3, -1.9, -2.4], "HSE06-D3(BJ)": [-5.4, -5.3, -5.1], "ωB97M-V": [-3.3, -3.6, -3.7], "spread": [6.1, 5.0, 4.1]}, "other_reactions": [{"equation": "O–[C₃H₉Si]* + Ta(NMe₂)₅ → O–Ta(NMe₂)₄* + [C₃H₉Si]NMe₂, where the inhibitor's group is in square brackets", "doubts": ["Its way in between the inhibitors wasn't followed all the way from the gas, and may have a higher point."], "r²SCAN+rVV10": {"reaction_energy_with_the_by_product_in_the_gas_eV": -0.04}}]}}, "comparison": {"about": "These are calculated steps on ideal slabs, and no forecast of whether or where a film grows, even where the methods agree. A rule that we built on such steps called 22 of 50 published cases of selective deposition rightly (44%), where always saying “no selectivity” gets 25. What follows comes from the same states as the rates above. The precursor's uptake is how often an empty site gains it for at least a second. Where the bound molecule stays that long, every collision is assumed to count, less any that a calculated saddle before that state turns back. Otherwise it's the collisions times the chance of its likeliest reaction that leaves its central atom there. It has a range where a product can fall back or carry that atom off, or where the whole molecule, if it ignored its neighbours, would fill most sites but leaves within a second, as the further step that uses that state up takes a second or no time. Where r²SCAN+rVV10 has a by-product leave within that second, its calculated exit is the further step, and gives no range. By our own criterion the inhibitor stays where a lone molecule takes the layer's form within 100 s at 100 Pa, and then can't return to the gas within a second. A form that loses an H to a metal, or an acidic one to a bare metallic nitride's N or a metal's adsorbed O (whose hop to the metal is assumed), stays instead unless it's over 0.2 eV uphill in free energy, with that H adsorbed or gone as H₂ at 0.1 Pa, and always where we lack the H's energy. The layer is then taken to be complete, unless heat removes one of its molecules, or takes one over the top of a scission on a metal (other than a β hydrogen's), within a second, which may only thin it, and the precursor then has no rate. Nor has it where a form that wouldn't last crosses such a top, or loses one of two fragments other than H, sooner than it returns to the gas. Otherwise, where no form stays the surface is taken to be clean, though a few molecules may still break there, and where only another form does, whose layer wasn't calculated, the precursor has no rate. A layer is full by our own cut-off on what a further molecule gains, and a missing molecule's site is as it was before the inhibitor came. Further bonds, cross-links and reactions of a molecule's leftover ligands are left out, and only a few sorts of loss were searched. A form that has given off a by-product is assumed not to return, though on a hydroxylated oxide it might, by taking a neighbouring OH's proton.", "the_inhibitor's_fate": {"Cu(111)": {"r²SCAN+rVV10": ["doesn't stay", "doesn't stay", "doesn't stay"], "rev-vdW-DF2": ["doesn't stay", "doesn't stay", "doesn't stay"], "optB88-vdW": ["doesn't stay", "doesn't stay", "doesn't stay"]}, "SiO₂": {"r²SCAN+rVV10": ["stays", "stays", "is thinned by heat"], "rev-vdW-DF2": ["stays", "stays", "is thinned by heat"], "optB88-vdW": ["stays", "stays", "is thinned by heat"], "HSE06-D3(BJ)": ["stays", "stays", "is thinned by heat"], "ωB97M-V": ["stays", "stays", "is thinned by heat"]}}, "log10_of_the_precursor's_uptake_on_Cu(111)_over_that_on_SiO₂": {"without the inhibitor": {"r²SCAN+rVV10": [0.0, 0.0, -0.2], "rev-vdW-DF2": [-0.9, -1.8, -2.3], "optB88-vdW": [0.0, -0.1, -0.5], "spread": [0.9, 1.8, 2.1]}}, "at_250_C": {"the inhibitor": "By r²SCAN+rVV10, on Cu(111) the inhibitor doesn't stay, and on SiO₂ it stays. On SiO₂ the inhibitor's own barrier is rough, as its top is no saddle. On SiO₂ heat removes a better-held molecule of the layer in very roughly 10^1 s (C₃H₉OSi* + H* → C₃H₁₀OSi, +2.2 eV), but that uses up the acidic H, and so only thins it. What that leaves can differ from the calculated gap. On SiO₂ one more molecule would still lower the free energy, by about 0.5 eV. On SiO₂ our full layer is denser than most measured trimethylsilyl layers on silica, so a real one may block far less.", "without the inhibitor": "By r²SCAN+rVV10, on Cu(111) the precursor is taken up by reacting (Ta(NMe₂)₅ → C₁₀H₂₉N₅Ta* + H*, by C–H scission), at about 10^4 s⁻¹. On Cu(111) that holds only if the H that it loses doesn't return, which is unlikely unless it reacts further, as the step is uphill in free energy even with that H gone as H₂. On SiO₂ the precursor is taken up by reacting (O–H* + Ta(NMe₂)₅ → O–Ta(NMe₂)₄* + HNMe₂), at about 10^4 s⁻¹. Its calculated uptake is within tenfold on the two by r²SCAN+rVV10 and optB88-vdW, but at least tenfold faster on SiO₂ by rev-vdW-DF2. It's over 1 s⁻¹ on both by all 3 methods."}}, "run_times": {"about": "Measured hours of all the calculations that this pair draws on, most of which other records share. A card is a GPU.", "programs": ["dft", "dft", "PET-MAD-S 1.6.0", "dft-python", "simple-dftd3 1.7"], "r²SCAN+rVV10": {"core_hours": 1356.63}, "rev-vdW-DF2": {"core_hours": 81.83}, "optB88-vdW": {"core_hours": 75.9}, "HSE06-D3(BJ)": {"core_hours": 49.91, "card_hours": 0.14}, "ωB97M-V": {"core_hours": 90.31, "card_hours": 0.24}, "searches, and other runs": {"core_hours": 538.47, "card_hours": 0.18}}}